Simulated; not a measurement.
{"formula": "KYGeSe3", "space_group": "P2_1/m", "property": "spin–orbit splittings at the band edges", "method": {"name": "r²SCAN with spin–orbit coupling", "program": "dft", "known_error": "In our tests on 11 semiconductors with no atom heavier than tellurium, r²SCAN's split-off energies were typically 5% under the measured ones (in Carrier and Wei, arXiv:cond-mat/0403409), while its gaps are usually too narrow, and its spin splittings have had only one test against measurement (Sakano et al., arXiv:1205.3005)."}, "notes": ["The bands, and so the gap, were made self-consistent with spin–orbit coupling, with no atom moved.", "The crystal has an inversion, which with time reversal keeps every level twofold, so no band's spins are split.", "Coordinates of k are in the reciprocal axes of the conventional cell.", "The remaining notes are on the crystal's structure and ground state.", "The gap in r²SCAN+rVV10 is typically 20 to 30% too narrow, by our tests."], "structure": {"cell": {"a": 8.449, "b": 4.006, "c": 10.829, "beta": 108.07}, "sites": [["K", "2e", 0.2346, 0.25, 0.281], ["Y", "2e", 0.6386, 0.25, 0.1571], ["Ge", "2e", 0.1271, 0.25, 0.5562], ["Se", "2e", 0.1038, 0.25, 0.7761], ["Se", "2e", 0.609, 0.25, 0.8904], ["Se", "2e", 0.6653, 0.25, 0.4293]], "relaxed_in": "r²SCAN+rVV10", "starting_structure": "a calculated one from the Alexandria database"}, "values": {"r²SCAN_gap_without_the_coupling_eV": 1.2, "r²SCAN_gap_with_the_coupling_eV": 1.18, "valence_top_at": "near k = (0.5, 0.11, −0.49)", "conduction_bottom_at": "Γ", "valence_spin_splitting_meV": 0, "valence_spin_splitting_coefficient_α_eV_Å": 0, "conduction_spin_splitting_meV": 0, "conduction_spin_splitting_coefficient_α_eV_Å": 0}, "ground_state": {"method": "r²SCAN+rVV10", "program": "dft", "energy_above_hull_meV_per_atom": 34, "magnetic_order": "none"}, "notes_on_the_results": {"notes": ["Without the coupling, neither edge is a threefold level that lies clear of the other bands, so no split-off energy is given."]}, "run_times": {"this_property": ["r²SCAN single point, 2 runs (12 atoms): 14 s (30 k-points) and 32 s (120 k-points) on 4 vCPUs (Intel Xeon).", "r²SCAN single point with band energies (12 atoms, 30 k-points, bands at 72 k-points): 17 s on 16 vCPUs (Intel Xeon).", "r²SCAN single point with band energies, 2 runs (12 atoms, 30 k-points): 17 s (bands at 15 k-points) and 24 s (bands at 29 k-points) on 4 vCPUs (Intel Xeon).", "r²SCAN+SOC single point with band energies (12 atoms, 30 k-points, with a search for the band edges over many further k-points): 23 s on 16 vCPUs (Intel Xeon).", "Together these used 16 vCPU-minutes."]}}